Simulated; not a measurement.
{"formula": "TlNdP2S7", "space_group": "P2_1/c", "property": "surface energy and band edges", "of": {"face": "(0 1 0)", "termination": "S, with TlS at 0.15 Å beneath it as cut"}, "method": {"name": "r²SCAN+rVV10 on a slab, with HSE06 for the band edges that are marked so", "program": "our DFT code", "known_error": "In our tests on ten faces, ionisation energies were on average 0.4 eV off in HSE06 and 0.8 in r²SCAN, and up to 1.1 and 1.7 too low (MgO), and seven faces' affinities 0.3 and 0.4 eV off on average, and up to 0.9 and 1.2; the surface energy is untested."}, "notes": ["The band edges are the crystal's own, and leave out the face's states in the gap.", "The cut breaks 6.9 Tl–S (3.32 to 3.43 Å) and 4.6 Nd–S (2.90 to 2.91 Å) bonds per nm², for the two new faces together.", "The band edges leave out the 4f levels of Nd, which may really lie in the gap and set the ionisation energy or the affinity.", "The slab is bare and stoichiometric. A learned potential (PET-OMat) chose its cut and starting positions, from which r²SCAN+rVV10 relaxed it, with its middle held. A reconstruction may have been missed.", "The remaining notes are on the crystal's structure and ground state.", "Nd is calculated as trivalent, with its 4f electrons held in the core, so their moment and levels are left out. Its PAW file is pslibrary's, regenerated with an added f projector that was set by agreement with VASP.", "The gap in r²SCAN+rVV10 is usually too narrow, but the 4f levels that are left out, above all Pr's and Tb's, can really lie inside a wide gap, and make the real one narrower still.", "The ground state's values with spin–orbit coupling are our DFT code's without it, plus the changes that VASP finds in r²SCAN, since our DFT code can't add it with our PAW files that hold 4f electrons in the core."], "structure": {"cell": {"a": 9.633, "b": 12.268, "c": 9.019, "beta": 90.37}, "sites": [["Tl", "4e", 0.1056, 0.1898, 0.1262], ["Nd", "4e", 0.3551, 0.643, 0.6075], ["P", "4e", 0.2213, 0.5991, 0.9768], ["P", "4e", 0.3124, 0.0384, 0.8003], ["S", "4e", 0.1228, 0.7048, 0.1115], ["S", "4e", 0.1249, 0.5544, 0.789], ["S", "4e", 0.1597, 0.523, 0.4278], ["S", "4e", 0.2476, 0.0569, 0.5764], ["S", "4e", 0.3503, 0.1959, 0.8547], ["S", "4e", 0.4093, 0.6652, 0.9285], ["S", "4e", 0.4819, 0.5596, 0.3181]], "relaxed_in": "r²SCAN+rVV10", "starting_structure": "a calculated one from the Materials Project", "slab": {"atoms": 88, "thickness_A": 24.5, "surface_cell": {"a": 9.02, "b": 9.63, "gamma": 90.4}}}, "values": {"surface_energy_J_per_m2": 0.46, "ionisation_energy_eV": 6.05, "electron_affinity_eV": 3.34, "ionisation_energy_hse06_eV": 6.39, "electron_affinity_hse06_eV": 3.04, "gap_at_face_eV": 2.46, "filled_surface_states_above_valence_top_eV": 0.25, "tensile_surface_stress_averaged_over_directions_N_per_m": 0.0, "outer_atoms_move_out_from_slab_middle_A": {"S": 0.12}}, "ground_state": {"method": "r²SCAN+rVV10", "program": "our DFT code", "energy_above_hull_meV_per_atom": 0, "magnetic_order_without_4f_moments": "none"}, "notes_on_the_results": {"notes": ["The values leave out spin–orbit coupling, which takes the crystal's gap from 2.71 to 2.68 eV, and can move both band edges."]}, "run_times": {"this_property": ["The learned potential PET-OMat, first guess at the structure, which DFT may not use (44 atoms): 19 s on 4 vCPUs (AMD EPYC).", "The learned potential PET-OMat, screening and relaxations of candidate slabs, 4 runs: from 2.9 min (at most 128 atoms, 1 face) to 12 min (at most 200 atoms, 6 faces) on 16 vCPUs, summing to 24 min.", "Our DFT code, r²SCAN+rVV10 relaxation in a fixed cell, 6 runs (4 k-points, cell with vacuum): from 27 s (44 atoms, 7 steps) to 2.9 min (132 atoms, 8 steps) on 16 vCPUs (AMD EPYC), summing to 6.6 min.", "Our DFT code, r²SCAN+rVV10 single point, 12 runs: from 12 s (44 atoms, 18 k-points) to 72 s (132 atoms, 6 k-points, cell with vacuum) on 16 vCPUs, summing to 7.0 min.", "Our DFT code, r²SCAN+rVV10 single point with band energies, 5 runs: from 9 s (44 atoms, 12 k-points, bands at 1 k-point) to 2.8 min (132 atoms, 6 k-points, bands at 14 k-points, cell with vacuum) on 16 vCPUs (AMD EPYC), summing to 7.7 min.", "Our DFT code, HSE06 single point with band energies (44 atoms, 6 k-points, bands at 1 k-point): 3.6 min on 32 vCPUs (Intel Xeon).", "Our DFT code, HSE06 single point, 2 runs (88 atoms, 2 k-points, cell with vacuum): 33 to 70 min each on 32 vCPUs.", "Our DFT code, HSE06 single point (44 atoms, 4 k-points, cell with vacuum): 11 min on 16 vCPUs (AMD EPYC).", "Together these used 72 vCPU-hours.", "These runs were for 3 cuts of its faces together."]}}